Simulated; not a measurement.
{"formula": "CrUF6", "space_group": "C2/m", "property": "magnetic ground state among collinear orders", "method": {"name": "r²SCAN+U (U = 1 eV on Cr and 1 eV on uranium)", "program": "dft", "known_error": "On oxides and halides with a U in our tests, it told rightly whether a magnet has a net moment or is an antiferromagnet in 158 of 184, missed measured ordered moments by 0.3 μB on average, and gave an order to 10 of 11 that really have none."}, "notes": ["The moments are spins alone, and a site's is that within a sphere whose radius is about 0.4 of its atom's shortest bond.", "The values with spin–orbit coupling rest on a further run, with no atom moved and the spins started along c. All the others leave it out. A small change in an actinide's spin doesn't show that the coupling matters little.", "The moments on uranium are the spins alone, without the orbital moment, which opposes the spin and is usually as large or larger. The real moments on uranium, and their order, may be quite different, or they may vanish.", "In our tests on five chlorides and bromides, the gap in r²SCAN with a U was up to 1.5 eV too narrow. We have tested no fluoride, whose gap may be several eV too narrow.", "With a U, an order of the d orbitals can distort a crystal far more than it really does."], "caution": "Some of these results are doubtful; see the notes after them.", "values": {"magnetic_order": "ferromagnetic", "kind_of_order_is_decided_in_this_method": true, "net_moment_μB_per_formula_unit": 6.0, "magnetisation_T": 0.47, "site_moments_μB": {"Cr": 3.08, "U": 1.74}, "with_spin_orbit": {"sizes_of_spin_moments_μB": {"Cr": 3.09, "U": 1.64}, "net_spin_moment_μB_per_formula_unit": 5.89}, "without_it_on_the_same_k_points": {"sizes_of_spin_moments_μB": {"Cr": 3.08, "U": 1.74}, "net_spin_moment_μB_per_formula_unit": 6.0}, "list_of_orders": [{"order": "parallel spins", "energy_meV_per_magnetic_atom": 0}, {"order": "spins opposed in half of the Cr–U pairs at 4.16 Å, none at 4.27 Å and all of the Cr–Cr pairs at 5.85 Å", "energy_meV_per_magnetic_atom": 2.8}, {"order": "spins opposed in half of the Cr–U pairs at 4.16 Å, none at 4.27 Å and none of the Cr–Cr pairs at 5.85 Å", "energy_meV_per_magnetic_atom": 3.0}, {"order": "Cr opposed to U (spins opposed in all of the Cr–U pairs at 4.16 Å, all at 4.27 Å and none of the Cr–Cr pairs at 5.85 Å)", "energy_meV_per_magnetic_atom": 49}]}, "structure": {"cell": {"a": 10.32, "b": 5.922, "c": 5.854, "beta": 124.08}, "sites": [["Cr", "2a", 0, 0, 0], ["U", "2d", 0, 0.5, 0.5], ["F", "4i", 0.2569, 0, 0.3472], ["F", "8j", 0.0413, 0.2371, 0.8084]], "relaxed_in": "r²SCAN+U (U = 1 eV on Cr and 1 eV on uranium)", "starting_structure": "a calculated one from the Alexandria database"}, "ground_state": {"method": "r²SCAN+U", "program": "dft", "energy_above_hull_meV_per_atom": 85}, "notes_on_the_results": {"notes": ["By their coarse meshes of k-points, the list's energies can be several meV off.", "The crystal's relaxation moved far from the starting structure.", "The crystal's relaxation began in space group I4/mmm with 8 atoms in the primitive cell, and didn't keep that symmetry.", "The pairs that F bridges at over 140° are Cr–F–U at 4.16 Å (161°) and 4.27 Å (152°).", "This is the lowest state found from ten collinear starts. The list's distances and energies, per Cr or U atom, are from rougher runs with fewer k-points, on the structure relaxed from parallel spins. With the full k-points, and relaxed only where that promised a gain, the best other state lies 2.7 meV per Cr or U atom higher. The list leaves out further states, from +5.9 up.", "The electrons with a U may settle in several states, and this is the lowest that a search found in this cell. The orbitals with a U have less symmetry than the starting structure, and the atoms were free to follow."]}}